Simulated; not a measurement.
{"series": "Core levels after adsorption of the methylaluminium chlorides on bare TiN(100)", "what_changes": "the number of Cl", "about": "These values are gathered from the members' own records, and the series may have further members that aren't given here. A pair of members is compared in the methods that have both. The methods disagree on it if two put it in opposite orders, each by more than any stated margin, and it's otherwise too close to tell if one is within that margin. Signs are counted likewise. A percentage is null where the mean size is within the margin. Agreement between methods doesn't show that they're right.", "quantities": [{"quantity": "Al 2p3/2 binding energy from the Fermi level, in eV", "methods_and_checks": ["Plane-wave PAW DFT in VASP 6.6.1, as the difference of total energies with and without a core hole, corrected on a surface for the hole's periodic images. Each functional takes the same structure, which r²SCAN+rVV10 in our DFT code relaxed, mostly from a learned potential's proposal. Each element's binding energies are tied to one measured line, so the functionals' agreement on their size shows little, and it's their changes between members that test them. The runs have a frozen core, and on our test molecules r²SCAN's 2p shifts of Al, Si, P and S were on average 6 to 7% larger than all-electron PySCF's, by up to 0.6 eV, and some metals' were off by as large a share or more. A small shift whose initial- and final-state parts nearly cancel can be off by a larger one. A member with unlike atoms of an element gives the sort that its note names. Unless the quantity names an element, that atom can be of another element from one member to the next, as the one that binds comes first. Outside metals each face has its own zero, its vacuum level, so a change of binding energy between faces includes that of their potentials, and spectra wouldn't show it as it stands. Members can differ in their site and coverage, and their own records have the known errors."], "members": [{"member": "AlMe3", "note": "2p3/2 of Al in AlMe3, bonded to 3 C, and to N of the surface; its sort is unchecked against measurements", "r²SCAN": 73.46, "RPBE": 73.39, "PBEsol": 73.25}, {"member": "AlMe2Cl", "note": "2p3/2 of Al in AlMe2Cl, bonded to 2 C and Cl, and to N of the surface; its sort is unchecked against measurements", "r²SCAN": 74.09, "RPBE": 73.97, "PBEsol": 73.83}, {"member": "AlMeCl2", "note": "2p3/2 of Al in AlMeCl2, bonded to C and 2 Cl, and to N of the surface; its sort is unchecked against measurements", "r²SCAN": 74.75, "RPBE": 74.59, "PBEsol": 74.45}, {"member": "AlCl3", "note": "2p3/2 of Al in AlCl3, bonded to 3 Cl, and to N of the surface; its sort is unchecked against measurements", "r²SCAN": 75.47, "RPBE": 75.23, "PBEsol": 75.09}], "agreement": {"margin": 0.1, "all methods": {"on_each_member's_sign": {"agree": 4, "disagree": 0}, "on_each_pair's_order": {"agree": 6, "disagree": 0}}, "RPBE against r²SCAN": {"on_each_member's_sign": {"agree": 4, "disagree": 0}, "on_each_pair's_order": {"agree": 6, "disagree": 0}, "mean_difference": -0.147, "mean_absolute_difference_as_percent_of_the_mean_size": 0.2, "mean_absolute_difference_in_changes_between_members_as_percent_of_their_mean_size": 8.2}, "PBEsol against r²SCAN": {"on_each_member's_sign": {"agree": 4, "disagree": 0}, "on_each_pair's_order": {"agree": 6, "disagree": 0}, "mean_difference": -0.287, "mean_absolute_difference_as_percent_of_the_mean_size": 0.4, "mean_absolute_difference_in_changes_between_members_as_percent_of_their_mean_size": 8.2}}}, {"quantity": "shift of the named atom's line from the free molecule's, in eV", "methods_and_checks": ["Plane-wave PAW DFT in VASP 6.6.1, as the difference of total energies with and without a core hole, corrected on a surface for the hole's periodic images. Each functional takes the same structure, which r²SCAN+rVV10 in our DFT code relaxed, mostly from a learned potential's proposal. Each element's binding energies are tied to one measured line, so the functionals' agreement on their size shows little, and it's their changes between members that test them. The runs have a frozen core, and on our test molecules r²SCAN's 2p shifts of Al, Si, P and S were on average 6 to 7% larger than all-electron PySCF's, by up to 0.6 eV, and some metals' were off by as large a share or more. A small shift whose initial- and final-state parts nearly cancel can be off by a larger one. A member with unlike atoms of an element gives the sort that its note names. Unless the quantity names an element, that atom can be of another element from one member to the next, as the one that binds comes first. Outside metals each face has its own zero, its vacuum level, so a change of binding energy between faces includes that of their potentials, and spectra wouldn't show it as it stands. Members can differ in their site and coverage, and their own records have the known errors."], "members": [{"member": "AlMe3", "note": "2p3/2 of Al in AlMe3, bonded to 3 C, and to N of the surface; counted from free AlMe3's Al bonded to 3 C; its sort is unchecked against measurements", "r²SCAN": -3.17, "RPBE": -3.27, "PBEsol": -3.16}, {"member": "AlMe2Cl", "note": "2p3/2 of Al in AlMe2Cl, bonded to 2 C and Cl, and to N of the surface; counted from free AlMe2Cl's Al bonded to 2 C and Cl; its sort is unchecked against measurements", "r²SCAN": -3.66, "RPBE": -3.74, "PBEsol": -3.63}, {"member": "AlMeCl2", "note": "2p3/2 of Al in AlMeCl2, bonded to C and 2 Cl, and to N of the surface; counted from free AlMeCl2's Al bonded to C and 2 Cl; its sort is unchecked against measurements", "r²SCAN": -4.08, "RPBE": -4.14, "PBEsol": -4.03}, {"member": "AlCl3", "note": "2p3/2 of Al in AlCl3, bonded to 3 Cl, and to N of the surface; counted from free AlCl3's Al bonded to 3 Cl; its sort is unchecked against measurements", "r²SCAN": -4.46, "RPBE": -4.53, "PBEsol": -4.41}], "agreement": {"margin": 0.1, "all methods": {"on_each_member's_sign": {"agree": 4, "disagree": 0}, "on_each_pair's_order": {"agree": 6, "disagree": 0}}, "RPBE against r²SCAN": {"on_each_member's_sign": {"agree": 4, "disagree": 0}, "on_each_pair's_order": {"agree": 6, "disagree": 0}, "mean_difference": -0.0775, "mean_absolute_difference_as_percent_of_the_mean_size": 2.0, "mean_absolute_difference_in_changes_between_members_as_percent_of_their_mean_size": 3.0}, "PBEsol against r²SCAN": {"on_each_member's_sign": {"agree": 4, "disagree": 0}, "on_each_pair's_order": {"agree": 6, "disagree": 0}, "mean_difference": 0.035, "mean_absolute_difference_as_percent_of_the_mean_size": 0.9, "mean_absolute_difference_in_changes_between_members_as_percent_of_their_mean_size": 3.3}}}, {"quantity": "C 1s binding energy from the Fermi level, in eV", "methods_and_checks": ["Plane-wave PAW DFT in VASP 6.6.1, as the difference of total energies with and without a core hole, corrected on a surface for the hole's periodic images. Each functional takes the same structure, which r²SCAN+rVV10 in our DFT code relaxed, mostly from a learned potential's proposal. Each element's binding energies are tied to one measured line, so the functionals' agreement on their size shows little, and it's their changes between members that test them. The runs have a frozen core, and on our test molecules r²SCAN's 2p shifts of Al, Si, P and S were on average 6 to 7% larger than all-electron PySCF's, by up to 0.6 eV, and some metals' were off by as large a share or more. A small shift whose initial- and final-state parts nearly cancel can be off by a larger one. A member with unlike atoms of an element gives the sort that its note names. Unless the quantity names an element, that atom can be of another element from one member to the next, as the one that binds comes first. Outside metals each face has its own zero, its vacuum level, so a change of binding energy between faces includes that of their potentials, and spectra wouldn't show it as it stands. Members can differ in their site and coverage, and their own records have the known errors."], "members": [{"member": "AlMe3", "note": "1s of C in AlMe3, bonded to 3 H and Al, and to Ti of the surface; its own record has a doubt; its sort is unchecked against measurements. With a hole in every cell the work function is under 2 eV, so the species probably draws too many electrons.", "r²SCAN": 284.45, "RPBE": 284.4, "PBEsol": 284.38}, {"member": "AlMe2Cl", "note": "1s of C in AlMe2Cl, bonded to 3 H and Al, and to Ti of the surface; its sort is unchecked against measurements", "r²SCAN": 284.48, "RPBE": 284.44, "PBEsol": 284.41}, {"member": "AlMeCl2", "note": "1s of C in AlMeCl2, bonded to 3 H and Al; its sort is unchecked against measurements", "r²SCAN": 284.58, "RPBE": 284.53, "PBEsol": 284.47}], "agreement": {"margin": 0.1, "all methods": {"on_each_member's_sign": {"agree": 3, "disagree": 0}, "on_each_pair's_order": {"agree": 0, "disagree": 0, "too_close_to_tell": 3}}, "RPBE against r²SCAN": {"on_each_member's_sign": {"agree": 3, "disagree": 0}, "on_each_pair's_order": {"agree": 1, "disagree": 0, "too_close_to_tell": 2}, "mean_difference": -0.0467, "mean_absolute_difference_as_percent_of_the_mean_size": 0.0, "mean_absolute_difference_in_changes_between_members_as_percent_of_their_mean_size": null}, "PBEsol against r²SCAN": {"on_each_member's_sign": {"agree": 3, "disagree": 0}, "on_each_pair's_order": {"agree": 0, "disagree": 0, "too_close_to_tell": 3}, "mean_difference": -0.0833, "mean_absolute_difference_as_percent_of_the_mean_size": 0.0, "mean_absolute_difference_in_changes_between_members_as_percent_of_their_mean_size": null}}}, {"quantity": "shift from the substrate's own line, of a surface atom that the species has changed, in eV", "methods_and_checks": ["Plane-wave PAW DFT in VASP 6.6.1, as the difference of total energies with and without a core hole, corrected on a surface for the hole's periodic images. Each functional takes the same structure, which r²SCAN+rVV10 in our DFT code relaxed, mostly from a learned potential's proposal. Each element's binding energies are tied to one measured line, so the functionals' agreement on their size shows little, and it's their changes between members that test them. The runs have a frozen core, and on our test molecules r²SCAN's 2p shifts of Al, Si, P and S were on average 6 to 7% larger than all-electron PySCF's, by up to 0.6 eV, and some metals' were off by as large a share or more. A small shift whose initial- and final-state parts nearly cancel can be off by a larger one. A member with unlike atoms of an element gives the sort that its note names. Unless the quantity names an element, that atom can be of another element from one member to the next, as the one that binds comes first. Outside metals each face has its own zero, its vacuum level, so a change of binding energy between faces includes that of their potentials, and spectra wouldn't show it as it stands. Members can differ in their site and coverage, and their own records have the known errors."], "members": [{"member": "AlMe3", "note": "2p3/2 of surface Ti bonded to 5 N, and to C of the species; its sort is unchecked against measurements", "r²SCAN": 0.07, "RPBE": 0.06, "PBEsol": 0.06}, {"member": "AlMe2Cl", "note": "2p3/2 of surface Ti bonded to 5 N, and to Cl of the species; its sort is unchecked against measurements", "r²SCAN": 0.09, "RPBE": 0.06, "PBEsol": 0.07}, {"member": "AlMeCl2", "note": "2p3/2 of surface Ti bonded to 5 N, and to Cl of the species; its sort is unchecked against measurements", "r²SCAN": 0.07, "RPBE": 0.05, "PBEsol": 0.05}, {"member": "AlCl3", "note": "2p3/2 of surface Ti bonded to 5 N, and to Cl of the species; its sort is unchecked against measurements", "r²SCAN": 0.06, "RPBE": 0.04, "PBEsol": 0.04}], "agreement": {"margin": 0.1, "all methods": {"on_each_member's_sign": {"agree": 0, "disagree": 0, "too_close_to_tell": 4}, "on_each_pair's_order": {"agree": 0, "disagree": 0, "too_close_to_tell": 6}}, "RPBE against r²SCAN": {"on_each_member's_sign": {"agree": 0, "disagree": 0, "too_close_to_tell": 4}, "on_each_pair's_order": {"agree": 0, "disagree": 0, "too_close_to_tell": 6}, "mean_difference": -0.02, "mean_absolute_difference_as_percent_of_the_mean_size": null, "mean_absolute_difference_in_changes_between_members_as_percent_of_their_mean_size": null}, "PBEsol against r²SCAN": {"on_each_member's_sign": {"agree": 0, "disagree": 0, "too_close_to_tell": 4}, "on_each_pair's_order": {"agree": 0, "disagree": 0, "too_close_to_tell": 6}, "mean_difference": -0.0175, "mean_absolute_difference_as_percent_of_the_mean_size": null, "mean_absolute_difference_in_changes_between_members_as_percent_of_their_mean_size": null}}}, {"quantity": "Cl 2p3/2 binding energy from the Fermi level, in eV", "methods_and_checks": ["Plane-wave PAW DFT in VASP 6.6.1, as the difference of total energies with and without a core hole, corrected on a surface for the hole's periodic images. Each functional takes the same structure, which r²SCAN+rVV10 in our DFT code relaxed, mostly from a learned potential's proposal. Each element's binding energies are tied to one measured line, so the functionals' agreement on their size shows little, and it's their changes between members that test them. The runs have a frozen core, and on our test molecules r²SCAN's 2p shifts of Al, Si, P and S were on average 6 to 7% larger than all-electron PySCF's, by up to 0.6 eV, and some metals' were off by as large a share or more. A small shift whose initial- and final-state parts nearly cancel can be off by a larger one. A member with unlike atoms of an element gives the sort that its note names. Unless the quantity names an element, that atom can be of another element from one member to the next, as the one that binds comes first. Outside metals each face has its own zero, its vacuum level, so a change of binding energy between faces includes that of their potentials, and spectra wouldn't show it as it stands. Members can differ in their site and coverage, and their own records have the known errors."], "members": [{"member": "AlMe2Cl", "note": "2p3/2 of Cl in AlMe2Cl, bonded to Al, and to Ti of the surface; its own record has a doubt; its sort is unchecked against measurements. With a hole in every cell the work function is under 2 eV, so the species probably draws too many electrons.", "r²SCAN": 200.03, "RPBE": 199.94, "PBEsol": 199.88}, {"member": "AlMeCl2", "note": "2p3/2 of Cl in AlMeCl2, bonded to Al, and to Ti of the surface; its sort is unchecked against measurements", "r²SCAN": 200.15, "RPBE": 200.05, "PBEsol": 199.99}, {"member": "AlCl3", "note": "2p3/2 of Cl in AlCl3, bonded to Al, and to Ti of the surface; its sort is unchecked against measurements", "r²SCAN": 200.41, "RPBE": 200.28, "PBEsol": 200.22}], "agreement": {"margin": 0.1, "all methods": {"on_each_member's_sign": {"agree": 3, "disagree": 0}, "on_each_pair's_order": {"agree": 3, "disagree": 0}}, "RPBE against r²SCAN": {"on_each_member's_sign": {"agree": 3, "disagree": 0}, "on_each_pair's_order": {"agree": 3, "disagree": 0}, "mean_difference": -0.107, "mean_absolute_difference_as_percent_of_the_mean_size": 0.1, "mean_absolute_difference_in_changes_between_members_as_percent_of_their_mean_size": 10.5}, "PBEsol against r²SCAN": {"on_each_member's_sign": {"agree": 3, "disagree": 0}, "on_each_pair's_order": {"agree": 3, "disagree": 0}, "mean_difference": -0.167, "mean_absolute_difference_as_percent_of_the_mean_size": 0.1, "mean_absolute_difference_in_changes_between_members_as_percent_of_their_mean_size": 10.5}}}]}